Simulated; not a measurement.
{"formula": "FeCoPdPt", "space_group": "I-4m2", "property": "optical response and colour of a metal", "method": {"name": "r²SCAN", "program": "dft", "known_error": "In our tests on 21 metals, its reflectance near 633 nm missed the measured one by 4 percentage points in the median, but by 19 to 28 in copper, TiN and AuAl₂, and in an earlier test by 38 in VN."}, "notes": ["The spectrum is that of independent particles, without local fields or spin–orbit coupling. The free electrons' damping isn't calculated, but taken as 0.1 eV. The transitions between bands are smeared by 0.1 eV, and their lifetimes, which would smooth peaks and dips, are left out.", "A reflectance is a flat surface's at normal incidence, and the colour is that of its mirror reflection in daylight. They and ε are means over polarisations. The film is free-standing and has that mean ε, and the sunlight is AM1.5G. The sphere is far smaller than the wavelength, and a value for a range is a mean over photon energy.", "These are the figures of the magnetic order that is given, and can change much with that order. The plasma energy and colour can be far off if the moments are false.", "The lowest plasmon is taken as the first energy at which ε₁ rises through zero with an ε₂ under 2, or under 5 if that zero is sharp.", "The remaining notes are on the crystal's structure and ground state.", "r²SCAN puts the magnetic metals Cr, Fe and Co too low in energy beside many of their compounds, so one that has been made can seem unstable, most of all where that element is among its competing phases.", "r²SCAN can give a metal moments that are too large, or that the real one lacks, and can choose the wrong order."], "values": {"unscreened_plasma_energy_of_free_electrons_eV": 5.97, "least_unscreened_plasma_energy_over_polarisations_eV": 5.86, "polarisation_of_plasmon_and_onset": "none, as they are those of the mean ε", "lowest_plasmon_eV": null, "interband_onset_eV": null, "reflectance_percent": {"450 nm": 62, "550 nm": 64, "633 nm": 65, "650 nm": 65}, "permittivity_at_633_nm": {"ε1": -6.6, "ε2": 33}, "interband_ε2": {"0.5 eV": 31, "0.75 eV": 18, "1 eV": 22, "1.25 eV": 31, "1.5 eV": 36, "2 eV": 32, "3 eV": 14, "5 eV": 6.9}, "plasmonic_quality_−ε1/ε2_at_633_nm": 0.2, "colour_CIELAB": {"L*": 84, "a*": -1, "b*": 2, "C*": 2}, "sunlight_absorbed_by_an_opaque_piece_percent": 35, "daylight_through_a_10_nm_film_percent": 14, "width_of_hyperbolic_range_eV": 0.0, "absorption_of_a_small_sphere_in_water_um2_per_um3": {"400 to 700 nm": 12, "700 to 1350 nm": 4.1}, "mean_interband_ε2_from_800_to_2500_nm": 26}, "structure": {"cell": {"a": 3.826, "c": 7.406}, "sites": [["Fe", "2a", 0, 0, 0], ["Co", "2b", 0, 0, 0.5], ["Pd", "2c", 0, 0.5, 0.25], ["Pt", "2d", 0, 0.5, 0.75]], "relaxed_in": "r²SCAN", "starting_structure": "a calculated one from the Alexandria database"}, "ground_state": {"method": "r²SCAN", "program": "dft", "energy_above_hull_meV_per_atom": 27, "magnetic_order": "ferromagnetic"}, "notes_on_the_results": {"notes": ["The free electrons' plasma energy is 5.97 eV (5.9 across c and 6.2 along c). The mean ε₁ first rises through zero at 1.05 eV, but with an ε₂ of 26 that is too damped to count as a plasmon. The mean ε has no plasmon up to 24 eV.", "Up to 8 eV, the mean ε₂ of the transitions between bands has a local peak of 40 at 1.7 eV. It is already over 1 at 0.3 eV, the lowest energy that is looked at, so no onset is given.", "At 633 nm, depending on the polarisation, it reflects 67% across c and 61% along c, a contrast of 6 points.", "The absorption of a small sphere of it in water has no strong, clear peak between 0.5 and 5 eV, but rises to 77 μm² per μm³ by 5 eV. The sphere's plasmon needs ε₁ near −3.5 and a small ε₂.", "From 7.15 eV to 7.85 eV, ε₁ is negative for one polarisation and positive for another, and that is the widest of several such stretches. But to count as hyperbolic it has to be larger in size than ε₂ in both, and no such range is 0.05 eV wide. Within that stretch it comes nearest at 7.72 eV, where ε is −0.38 + 3.6i across c and 0.44 + 4.2i along c."]}, "run_times": {"this_property": ["r²SCAN single point with independent-particle optics (4 atoms, 3,888 k-points, 972-point k-mesh for the optics, 77 bands, k·p interpolation between the k-points, spin-polarised): 2.7 min on 4 vCPUs (AMD EPYC)."]}}